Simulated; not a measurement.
{"title": "On bare α-Fe₂O₃(01-12), one Fe atom takes 2 OCH₃", "sort": "removal by an acid", "process": "A model of a step in thermal atomic layer etching. Materials and reagents are varied systematically, so this pair needn't be a known or workable etch.", "surface": "bare α-Fe₂O₃(01-12). The reacting atom is one of the top Fe atoms, chosen for its low coordination. It starts with 5 O as neighbours.", "notation": "Each energy is that of its equation's right side less the left, so it's negative where energy is released. What isn't in square brackets is a gas.", "series": [{"series": "On oxides, a metal atom takes 2 OCH₃", "what_changes": "the surface", "here": "bare α-Fe₂O₃(01-12)"}, {"series": "On bare α-Fe₂O₃(01-12), one Fe atom takes 2 of an anionic ligand", "what_changes": "the ligand", "here": "OCH₃"}, {"series": "On bare α-Fe₂O₃(01-12), one Fe atom takes one OCH₃ after another", "what_changes": "their number", "here": 2}], "method": {"slab": "The slab was cut from the crystal, at r²SCAN+rVV10's lattice, as a stoichiometric and nonpolar one whose ending the learned potential PET-MAD chose. Both its sides were relaxed in r²SCAN+rVV10 before its lowest atoms were held. Its ions start in high spin, in an antiferromagnetic order. The searches for lower electronic states keep that order, and no Hubbard U is used. For this record DFT relaxed all but the 50 held atoms of the slab's 150 (Fe₆₀O₉₀), in a periodic cell of 11.36 by 11.91 Å at 86° (1.35 nm²) that is 30 Å high.", "dft": "Plane-wave PAW DFT in our DFT code, with a cutoff of 570 eV (around which the plane waves fade out), the Γ point alone, Gaussian smearing of 0.02 eV and a dipole correction. Each gas is one molecule in a box, at the same cutoff. Structures were converged on r²SCAN+rVV10's own forces, to 0.03 eV/Å unless a doubt says otherwise, by our optimiser, in which a learned potential only chooses the next point. Each energy is then a single point with a search for lower electronic states, magnetic ones included. The values in HSE06-D3(BJ), rev-vdW-DF2, RPBE and ωB97M-V are such single points on r²SCAN+rVV10's structures, and not those methods' own minima or saddles. RPBE has no dispersion term, so can put a state that dispersion binds, as it does a large adsorbed molecule, far too high.", "search": "Each changed surface was searched with the potential PET-MAD-S 1.6, learned from r²SCAN without spin, with D3(BJ) added, in 432 relaxations from random starts, short hot dynamics, ligands placed anew, hops of anions and hops of protons. That potential was shown Ga in place of Fe. The lowest forms were then annealed and ranked again by a second learned potential, for further starts. Only forms in which every ligand is whole and bonded to the reacting atom, and no other metal atom has moved by over 1.6 Å, were counted. Those counts include a deeper search, from new starts and with more moves of anions, for the surface with 1 OCH₃ on its Fe atom and 1 H on its O atoms and the surface with 2 OCH₃ on its Fe atom and 2 H on its O atoms. More starts were then made from these states' forms and their relatives' (with other ligands, or more or fewer, on this slab or a like one), and most were first relaxed and ranked with a second learned potential. Such a start led DFT to the given form of [the surface with 2 OCH₃ on its Fe atom and 2 H on its O atoms]. This record's counts and times leave out that ranking, and the starts that weren't kept. Molecules' shapes and spins were searched with the learned potential OrbMol-v2. DFT relaxed the lowest one or few of each, and its own lowest is given. A lower form may exist."}, "known_errors": ["This sort missed our check against whether acetylacetone etches oxide powders continuously, a little or not at all, which tests only an order. Over 9 cases, the energy of an atom's whole removal from one flat face in r²SCAN+rVV10 put 7 of 20 like pairs (35%) in the measured order, where the mark was 75% and chance gives 50%. So these energies alone don't tell which oxides an acid etches. No other acid was tested. Split afterwards, 4 of 6 pairs of one valence were right, but only 3 of the other 14. The likely reason is that these energies lack the entropy of the gas that is used up, and so favour a metal that takes more ligands.", "A search with twice the effort and another seed led DFT to a form of one of the changed surfaces over 0.1 eV lower in 11 of 46 repeated cases (by up to 1.33 eV). Those repeats were made without any deeper search. On halides, slabs with 1.5 to 2.1 times the atoms changed 12 cases' energies by 0.076 eV on average (2.1% of their mean size), and by at most 0.22. VASP, on the same structures and where it found the same total moments, changed 26 cases' energies by 0.035 eV on average (1.3% of their mean size), and by at most 0.18. A finer k-mesh changed 24 cases' energies by 0.007 eV on average (0.2% of their mean size), and by at most 0.08.", "With two or more ligands on the atom, one search alone can miss a far lower form. ", "Molecules and crystals passed our check of the changes between like cases, against measured or tabulated enthalpies, which include the vibrations that these energies lack. r²SCAN+rVV10's mean errors, with their shares of the enthalpies' mean size, were 0.17 eV (5%) for 19 sublimations of halides, 0.10 eV (9%) for 13 gaseous dimers and adducts, 0.31 eV (33%) for 9 gas reactions that each exchange two to four F for Cl (half of it from InF₃ alone) and 0.33 eV (35%) for 4 reactions that form gaseous acetylacetonates. In the first two groups its values mostly lie above the enthalpies. On r²SCAN+rVV10's structures the four shares were 4, 8, 50 and 52% in HSE06-D3(BJ); 11, 10, 39 and 46% in rev-vdW-DF2; 43, 42, 41 and 53% in RPBE; 4, 5, 35 and 24% in ωB97M-V.", "Energies are electronic ones, extrapolated to no smearing, with no zero-point, thermal or entropy terms and no spin–orbit coupling. They hold for this slab and coverage, and the slab's size wasn't varied for this case.", "These are differences between minima. No barrier was calculated, nor any decomposition of the ligands, and each gas is the one written molecule, though some would condense or form larger ones."], "values": [{"quantity": "energy to take up the last ligand from its acid", "definition": "[the surface with 1 OCH₃ on its Fe atom and 1 H on its O atoms] + CH₃OH → [the surface with 2 OCH₃ on its Fe atom and 2 H on its O atoms]", "eV": {"r²SCAN+rVV10": -1.48, "HSE06-D3(BJ)": -1.39, "rev-vdW-DF2": -1.18, "ωB97M-V": -1.58}}], "notes": ["With 2 OCH₃, 1 of the surface's own O has changed site. That state's energy includes this, on which the methods can differ much.", "HSE06-D3(BJ)'s values are less sure, since the program warned of the starting surface, the surface with 1 OCH₃ on its Fe atom and 1 H on its O atoms and the surface with 2 OCH₃ on its Fe atom and 2 H on its O atoms (dispersion reference change).", "D3's coefficients for Fe switch near these structures, by a step of about 0.18 eV for each such atom, so HSE06-D3(BJ)'s values, and any that build on them, are less sure."], "states": {"about": "All of these are r²SCAN+rVV10's, unless a key names another method. An atom's number is its place in the cell, and a bonded neighbour is any atom within about 1.3 times the sum of the covalent radii. Atoms' moments are Hirshfeld's. A slab's gap and edges are those of the whole thin slab at its k-points, surface states and underside included, so they aren't the material's own. The dipole is the whole cell's, and is positive where its positive end is on top. Numbers differ from state to state. Positions are those of the reacting atom, its ligands and their bonded neighbours, or of the atoms around a vacancy, with the vacuum along +z.", "each": [{"state": "the starting surface", "formula": "Fe₆₀O₉₀", "bonded_neighbours_Å": {"Fe35": "O137 1.84, O134 1.89, O103 1.97, O101 1.98, O102 2.18"}, "bonds_that_tie_it_to_the_surface_Å": {"Fe35": [1.84, 1.89, 1.97, 1.98, 2.18]}, "bader_charges_e": {"Fe35": 1.76}, "moments_muB": {"cell": 0.0, "Fe35": -3.85, "sizes on the other Fe": "3.85 to 3.90"}, "gap_eV": {"r²SCAN+rVV10": 1.35, "HSE06-D3(BJ)": 3.24}, "band_edges_from_the_vacuum_eV": {"r²SCAN+rVV10": {"highest_filled": -5.79, "lowest_empty": -4.45}, "HSE06-D3(BJ)": {"highest_filled": -6.78, "lowest_empty": -3.55}}, "dipole_e_Å": 0.01, "positions_Å": "Fe35 8.18 10.28 15.08; O101 9.91 11.05 14.50; O102 9.13 8.40 14.50; O103 7.46 10.23 13.24; O134 6.82 9.03 15.50; O137 7.30 11.84 15.50"}, {"state": "the surface with 1 OCH₃ on its Fe atom and 1 H on its O atoms", "formula": "Fe₆₀CH₄O₉₁", "other_starts_relaxed_by_dft_lie_higher_by_eV": [0.03, 0.25], "bonded_neighbours_Å": {"Fe35": "O137 1.89, O151 1.90, O134 1.92, O101 2.07, O102 2.27, O103 2.28", "H156": "O133 1.02"}, "bonds_that_tie_it_to_the_surface_Å": {"Fe35": [1.89, 1.92, 2.07, 2.27, 2.28]}, "ligands'_bonds_to_metal_atoms_Å": ["OCH₃: O151–Fe35 1.90"], "rise_from_its_starting_place_Å": 0.31, "bader_charges_e": {"Fe35": 1.82, "O151": -1.16, "sum over the ligands": -0.6}, "moments_muB": {"cell": 0.0, "Fe35": -3.9, "O151": -0.18, "sizes on the other Fe": "3.81 to 3.91"}, "gap_eV": {"r²SCAN+rVV10": 1.24, "HSE06-D3(BJ)": 3.05}, "dipole_e_Å": 0.05}, {"state": "the surface with 2 OCH₃ on its Fe atom and 2 H on its O atoms", "formula": "Fe₆₀C₂H₈O₉₂", "other_starts_relaxed_by_dft_lie_higher_by_eV": [0.93, 0.94, 0.97], "bonded_neighbours_Å": {"Fe35": "O153 1.88, O134 1.90, O101 2.01, O158 2.05, O102 2.09, O103 2.26", "H151": "O137 1.01", "H152": "O137 0.99"}, "bonds_that_tie_it_to_the_surface_Å": {"Fe35": [1.9, 2.01, 2.09, 2.26]}, "ligands'_bonds_to_metal_atoms_Å": ["OCH₃: O153–Fe35 1.88", "OCH₃: O158–Fe35 2.05, O158–Fe39 2.06"], "rise_from_its_starting_place_Å": 0.28, "bader_charges_e": {"Fe35": 1.83, "O153": -1.16, "O158": -1.2, "sum over the ligands": -1.23}, "moments_muB": {"cell": 0.0, "Fe35": -3.91, "O153": -0.21, "sizes on the other Fe": "3.84 to 3.91"}, "gap_eV": {"r²SCAN+rVV10": 1.3, "HSE06-D3(BJ)": 3.15}, "band_edges_from_the_vacuum_eV": {"r²SCAN+rVV10": {"highest_filled": -5.59, "lowest_empty": -4.3}, "HSE06-D3(BJ)": {"highest_filled": -6.66, "lowest_empty": -3.51}}, "dipole_e_Å": 0.13, "positions_Å": "Fe35 8.34 10.11 15.36; Fe39 7.62 13.75 15.01; O101 9.87 11.04 14.43; O102 9.16 8.39 14.50; O103 7.46 10.20 13.28; O134 6.79 9.01 15.50; O137 10.89 11.88 16.94; H151 10.25 11.12 17.11; H152 10.30 12.61 16.61; O153 9.09 10.03 17.08; C154 9.26 8.80 17.73; H155 8.39 8.15 17.58; H156 10.16 8.29 17.36; H157 9.38 8.96 18.81; O158 7.29 11.84 15.69; C159 6.57 11.81 16.92; H160 7.26 11.98 17.75; H161 5.80 12.59 16.93; H162 6.09 10.83 17.06"}, {"state": "CH₃OH", "formula": "CH₄O", "bonded_neighbours_Å": {"H1": "O2 0.96"}, "bader_charges_e": {"H1": 0.56, "O2": -1.11}}]}, "run_times": ["r²SCAN+rVV10 relaxation in our DFT code, with the learned potential PET-MAD choosing the steps, 8 runs (150 to 162 atoms): 288 to 4,594 s each on 16 vCPUs (AMD EPYC, AMD EPYC 9755, Intel Xeon).", "r²SCAN+rVV10 single point in our DFT code, with a search for lower electronic states, 8 runs (150 to 162 atoms): 230 to 795 s each on 16 vCPUs (AMD EPYC, AMD EPYC 9755, Intel Xeon, Intel Xeon 6975P-C).", "search for low forms with the learned potential PET-MAD and D3(BJ), 6 runs (152 to 162 atoms): 1,024 to 5,234 s each on 16 vCPUs (AMD EPYC, Intel Xeon).", "search for low forms with the learned potential PET-MAD and D3(BJ) (150 atoms): 2,858 s on 32 vCPUs (AMD EPYC).", "rev-vdW-DF2 single point in our DFT code, with a search for lower electronic states, 3 runs (150 to 162 atoms): 80 to 299 s each on 16 vCPUs (AMD EPYC, AMD EPYC 9755, Intel Xeon Platinum 8488C).", "RPBE single point in our DFT code, with a search for lower electronic states, 3 runs (150 to 162 atoms): 80 to 282 s each on 16 vCPUs (AMD EPYC, AMD EPYC 9755).", "HSE06-D3(BJ) single point in our DFT code, with a search for lower electronic states (150 atoms): 29 s on one H200.", "ωB97M-V single point in our DFT code, with a search for lower electronic states, 3 runs (150 to 162 atoms): 61 to 98 s each on one H100.", "anneals by molecular dynamics, and relaxations with a learned potential, and not DFT, 2 runs (156 to 162 atoms): 73 to 96 s each on one shared H100.", "HSE06-D3(BJ) single point in our DFT code, with a search for lower electronic states, 2 runs (156 to 162 atoms): 32 to 38 s each on one H100.", "search for a molecule's low forms with the learned potential OrbMol-v2 (6 atoms): 9 s on 8 vCPUs (Intel Xeon).", "r²SCAN+rVV10 relaxation of a molecule in our DFT code, with the learned potential OrbMol-v2 choosing the steps (6 atoms): 14 s on 16 vCPUs (AMD EPYC).", "r²SCAN+rVV10 single point of a molecule in our DFT code, with a search for lower electronic states (6 atoms): 38 s on 8 vCPUs (AMD EPYC).", "rev-vdW-DF2 single point of a molecule in our DFT code, with a search for lower electronic states (6 atoms): 20 s on 8 vCPUs (AMD EPYC).", "RPBE single point of a molecule in our DFT code, with a search for lower electronic states (6 atoms): 15 s on 8 vCPUs (AMD EPYC).", "HSE06-D3(BJ) single point of a molecule in our DFT code, with a search for lower electronic states (6 atoms): 24 s on 8 vCPUs (AMD EPYC).", "ωB97M-V single point of a molecule in our DFT code, with a search for lower electronic states (6 atoms): 80 s on 8 vCPUs (AMD EPYC)."]}